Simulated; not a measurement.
{"material": "amorphous SiO₂/largely crystalline HfO₂ with an oxide layer of 50% Sr and 50% Zr", "family": "dipole layers between amorphous silica and largely crystalline hafnia", "design": {"dopant": "Zr", "codopant": "Sr", "share": 50}, "added_cations_1e14_per_cm2": {"Sr": 3.63, "Zr": 3.63}, "method": "Learned potentials made this structure. NEP89 quenched the two films, and PET-MAD relaxed them, and then, with every mass set to 25 u, melted the middle of the stack at 5000 K, held it at 3200 K for 4.5 ps, cooled it to 1400 K in 9 ps and then to 100 K, and relaxed it. r²SCAN at 500 eV (PAW, Γ point, dipole correction) then relaxed it for up to 12 steps, towards 0.12 eV/Å. Atoms tagged 0 stayed where the potentials put them, and those tagged 2 moved as one body. The undoped stacks' and crystalline oxides' values were calculated beforehand in the DFT code, with the same PAW files. A threshold shift is the vacuum step of a blank, which is the same stack with a layer of HfO₂, less this stack's.", "check_against_measurements": "This method missed its check: for six elements, differences between mean shifts were 0.32 V off, where 0.25 was allowed and predicting no change gives 0.44. That supports a large change's direction, and not its size. The other quantities are unchecked. Measured with Sr alone, in other stacks: the most negative of five caps of unknown dose (Kirsch et al., Applied Physics Letters, 2008), whose shifts were 0.25 to 0.6 V in size (Sivasubramani et al., VLSI Symposium 2007). No measured shift was compared for Zr.", "limits": "There is no silicon channel, gate metal or fixed charge, and the layer was put at the interface by hand. The potentials have no explicit long-range electrostatics. PET-MAD's energies favour large dipoles more than r²SCAN's do, so it probably exaggerates differences between layers. The slab's free faces can set its gap. The melt's height is fixed by an assumed volume for each oxide, which the added thickness mostly repeats.", "note": "This is one small glass. Its step scatters from glass to glass by 0.6 to 1.2 V, depending on the layer, so only the mean of many is a prediction. A state's shares are as the DFT code divides it among the atoms, and another division would give other shares.", "zero_of_the_shifts": "The blank only adds HfO₂ to HfO₂, which should shift nothing, yet its vacuum step lies 0.26 ± 0.05 V from that of the stack with no layer, for an unknown cause. So the zero of these shifts is unsure by about that much, and those from the blank were mostly more negative than the measured ones.", "threshold_shift_of_all_cells_V": {"mean": -0.602, "standard_error": 0.078, "cells": 128, "mean_from_the_stack_with_no_layer": -0.338}, "r2SCAN": {"vacuum_step_hafnia_less_silica_eV": -0.968, "slab_gap_eV": 3.738, "highest_filled_state_shares": {"O": 0.95, "Si": 0.05, "Hf": 0.0, "Zr": 0.0, "Sr": 0.01}, "lowest_empty_state_shares": {"O": 0.39, "Si": 0.0, "Hf": 0.6, "Zr": 0.0, "Sr": 0.0}, "threshold_shift_V": -0.709, "largest_force_left_eV_per_angstrom": 0.359, "dopants": {"Sr": {"effective_coordination_number": 5.29, "oxygen_bond_angstrom": 2.543, "share_of_its_oxygens_on_Si": 0.7, "share_of_its_oxygens_on_Hf": 0.26}, "Zr": {"effective_coordination_number": 4.43, "oxygen_bond_angstrom": 2.005, "share_of_its_oxygens_on_Si": 0.53, "share_of_its_oxygens_on_Hf": 0.35}}, "Si_O_Si_bridges": 42, "oxygens_on_one_Si": 12, "O_O_bonds": 0}, "structure_from_the_learned_potentials": {"cell_angstrom": [10.5, 10.5, 29.0], "elements": "O O O O Si O O Si Si Si O O Si O O O O Si Si O O O O O Si Si O Si O O O O O Si Si Si O Si Si Si Si O O O O O O Si O O O O O O O O O O Si Si Si O O Si O O Si O O O Si O O O Hf O O Hf O O O Hf O O Hf O Hf Hf O O O O Hf Hf Hf O O O Hf Hf O O O O O O O Hf Hf Hf Hf O O Hf Hf O O O O Hf O O Hf Hf O Hf O Hf O O O Hf O O O O O O Hf O O O O O Zr O Sr O O O Sr Sr Zr O O O Zr O O Sr O O O Zr", "tags": "01001011111001110110111010011010100000000111001001101010000100000110111021211212122221222112111221122222221111111222111112112112121212122222121111111111111111111111", "positions_angstrom": [[6.782, 2.084, 7.324], [9.181, 8.48, 10.492], [2.41, 1.189, 8.121], [6.141, 0.869, 5.084], [0.148, 6.04, 12.427], [6.708, 7.78, 6.352], [4.935, 8.304, 12.996], [10.412, 2.143, 10.62], [10.038, 5.161, 9.635], [6.264, 9.213, 12.961], [3.511, 3.522, 13.931], [4.824, 8.987, 5.205], [7.979, 6.825, 6.77], [5.188, 2.205, 12.059], [4.988, 6.028, 9.632], [0.496, 5.822, 10.799], [10.348, 5.186, 8.006], [2.402, 0.547, 9.591], [8.152, 7.469, 9.668], [9.706, 1.882, 7.726], [1.377, 1.444, 10.447], [7.653, 8.439, 12.656], [8.591, 5.862, 9.978], [5.014, 4.557, 7.521], [5.237, 0.99, 11.006], [10.426, 5.354, 6.39], [1.465, 5.712, 5.938], [9.712, 1.156, 13.295], [2.121, 9.448, 9.211], [2.702, 5.34, 8.216], [10.102, 3.558, 9.946], [10.083, 3.88, 5.834], [10.075, 2.29, 12.169], [9.359, 0.531, 8.56], [7.016, 2.098, 5.711], [4.957, 0.007, 5.812], [5.346, 5.989, 5.262], [6.513, 0.741, 8.181], [1.21, 9.049, 7.844], [5.143, 7.518, 5.872], [9.977, 2.309, 6.18], [6.694, 7.934, 9.947], [9.667, 10.165, 12.637], [9.633, 4.982, 13.054], [9.336, 6.486, 5.895], [7.905, 10.429, 8.199], [3.772, 0.459, 10.458], [2.366, 6.455, 7.089], [0.948, 1.643, 5.845], [5.953, 10.225, 11.688], [6.051, 1.281, 9.639], [7.331, 5.355, 6.96], [10.163, 7.584, 12.679], [8.602, 1.874, 5.371], [3.924, 4.007, 10.194], [1.222, 7.476, 7.634], [6.362, 3.542, 5.311], [3.753, 7.246, 6.735], [2.174, 0.802, 6.525], [4.558, 5.307, 11.119], [5.979, 4.816, 6.241], [10.334, 9.829, 8.12], [5.356, 10.391, 7.41], [4.13, 4.898, 8.837], [1.809, 9.721, 6.497], [3.457, 6.445, 11.507], [4.583, 2.34, 13.624], [3.577, 0.885, 5.704], [9.381, 1.012, 10.079], [5.599, 5.008, 12.237], [9.158, 8.697, 12.107], [8.545, 7.534, 8.09], [7.619, 5.544, 22.089], [9.396, 9.392, 19.913], [2.367, 6.663, 22.386], [2.486, 6.856, 20.234], [7.613, 1.799, 18.148], [9.369, 1.412, 22.387], [9.354, 1.56, 20.212], [7.617, 8.07, 21.897], [1.497, 5.941, 13.355], [4.117, 4.08, 23.486], [4.109, 2.823, 21.903], [5.868, 8.036, 23.849], [2.367, 1.414, 22.387], [4.195, 9.676, 18.282], [5.869, 6.662, 22.381], [4.117, 9.329, 23.484], [2.37, 5.229, 23.916], [2.318, 9.36, 19.915], [9.337, 6.903, 20.233], [0.614, 8.07, 21.9], [7.62, 8.357, 19.785], [4.145, 8.327, 19.806], [3.91, 2.931, 19.795], [5.871, 5.228, 23.91], [0.616, 2.82, 21.905], [9.57, 4.903, 16.663], [5.834, 0.473, 18.609], [5.868, 1.412, 22.386], [9.368, 2.784, 23.858], [2.365, 8.036, 23.855], [5.868, 10.476, 23.913], [2.369, 10.478, 23.914], [4.117, 0.297, 22.094], [7.617, 2.82, 21.902], [5.851, 6.956, 20.195], [9.37, 0.238, 18.252], [7.802, 2.915, 19.751], [0.595, 2.729, 19.787], [2.557, 5.708, 18.469], [2.217, 8.89, 13.805], [7.322, 4.642, 18.974], [0.617, 9.325, 23.485], [7.618, 9.324, 23.483], [9.368, 10.475, 23.914], [5.871, 5.141, 16.482], [2.669, 4.725, 16.652], [4.459, 4.652, 19.011], [0.57, 8.195, 19.71], [0.57, 9.52, 18.092], [7.618, 0.295, 22.096], [2.325, 0.223, 18.369], [5.926, 5.888, 18.314], [9.367, 8.033, 23.852], [9.217, 5.665, 18.346], [9.634, 4.052, 19.544], [7.619, 4.078, 23.482], [5.864, 1.986, 20.174], [9.367, 5.227, 23.912], [2.09, 4.05, 19.52], [0.618, 4.077, 23.489], [2.324, 1.572, 20.277], [5.867, 2.788, 23.854], [2.569, 10.416, 16.35], [0.618, 0.294, 22.094], [0.62, 5.542, 22.096], [2.366, 2.787, 23.859], [9.37, 6.661, 22.383], [4.109, 8.072, 21.9], [7.509, 9.768, 18.326], [4.117, 5.546, 22.095], [4.124, 7.074, 18.072], [0.464, 1.312, 14.317], [4.27, 4.658, 15.493], [5.842, 9.524, 20.154], [7.573, 3.88, 12.796], [8.322, 1.722, 13.854], [0.631, 1.576, 18.169], [8.913, 0.338, 16.29], [0.552, 4.203, 15.038], [4.679, 8.905, 16.006], [2.11, 0.184, 14.528], [3.99, 6.543, 14.949], [3.809, 0.931, 13.842], [5.829, 2.706, 14.616], [3.114, 7.191, 13.342], [0.682, 6.589, 18.344], [6.484, 9.984, 14.358], [4.54, 8.356, 10.241], [3.965, 1.695, 18.302], [5.716, 0.48, 16.617], [7.64, 7.075, 18.138], [7.243, 0.994, 15.525]]}, "structure_after_r2SCAN": {"cell_angstrom": [10.5, 10.5, 29.0], "elements": "O O O O Si O O Si Si Si O O Si O O O O Si Si O O O O O Si Si O Si O O O O O Si Si Si O Si Si Si Si O O O O O O Si O O O O O O O O O O Si Si Si O O Si O O Si O O O Si O O O Hf O O Hf O O O Hf O O Hf O Hf Hf O O O O Hf Hf Hf O O O Hf Hf O O O O O O O Hf Hf Hf Hf O O Hf Hf O O O O Hf O O Hf Hf O Hf O Hf O O O Hf O O O O O O Hf O O O O O Zr O Sr O O O Sr Sr Zr O O O Zr O O Sr O O O Zr", "tags": "01001011111001110110111010011010100000000111001001101010000100000110111021211212122221222112111221122222221111111222111112112112121212122222121111111111111111111111", "positions_angstrom": [[6.782, 2.084, 7.324], [9.103, 8.4, 10.519], [2.41, 1.189, 8.121], [6.141, 0.869, 5.084], [-0.026, 5.914, 12.428], [6.708, 7.78, 6.352], [4.873, 8.132, 13.146], [10.371, 2.091, 10.683], [9.958, 5.104, 9.629], [6.176, 9.066, 12.924], [3.215, 3.267, 13.704], [4.824, 8.987, 5.205], [7.979, 6.825, 6.77], [5.071, 2.016, 12.05], [5.056, 5.922, 9.695], [0.374, 5.795, 10.807], [10.348, 5.186, 8.006], [2.372, 0.525, 9.583], [8.088, 7.422, 9.641], [9.706, 1.882, 7.726], [1.349, 1.402, 10.46], [7.499, 8.195, 12.584], [8.504, 5.81, 9.902], [5.014, 4.557, 7.521], [5.206, 0.854, 10.972], [10.426, 5.354, 6.39], [1.465, 5.712, 5.938], [9.649, 1.0, 13.378], [2.098, 9.424, 9.207], [2.702, 5.34, 8.216], [10.098, 3.508, 9.993], [10.083, 3.88, 5.834], [10.072, 2.117, 12.256], [9.359, 0.531, 8.56], [7.016, 2.098, 5.711], [4.957, 0.007, 5.812], [5.346, 5.989, 5.262], [6.513, 0.741, 8.181], [1.21, 9.049, 7.844], [5.143, 7.518, 5.872], [9.977, 2.309, 6.18], [6.625, 7.933, 9.819], [9.424, 10.043, 12.694], [9.49, 4.817, 13.027], [9.336, 6.486, 5.895], [7.905, 10.429, 8.199], [3.75, 0.366, 10.396], [2.366, 6.455, 7.089], [0.948, 1.643, 5.845], [5.818, 10.014, 11.624], [6.058, 1.215, 9.655], [7.331, 5.355, 6.96], [9.986, 7.441, 12.748], [8.602, 1.874, 5.371], [3.952, 3.908, 10.138], [1.222, 7.476, 7.634], [6.362, 3.542, 5.311], [3.753, 7.246, 6.735], [2.174, 0.802, 6.525], [4.632, 5.106, 11.154], [5.979, 4.816, 6.241], [10.334, 9.829, 8.12], [5.356, 10.391, 7.41], [4.13, 4.898, 8.837], [1.809, 9.721, 6.497], [3.468, 6.225, 11.489], [4.361, 2.104, 13.53], [3.577, 0.885, 5.704], [9.36, 0.972, 10.092], [5.588, 4.796, 12.352], [9.014, 8.557, 12.132], [8.545, 7.534, 8.09], [7.646, 4.641, 21.937], [9.46, 8.498, 19.792], [2.394, 5.76, 22.233], [2.477, 5.967, 20.099], [7.734, 1.043, 17.9], [9.396, 0.509, 22.234], [9.381, 0.692, 20.05], [7.644, 7.168, 21.744], [1.353, 5.762, 13.3], [4.144, 3.177, 23.333], [4.136, 1.92, 21.75], [5.895, 7.133, 23.696], [2.394, 0.512, 22.235], [4.259, 8.801, 18.121], [5.896, 5.759, 22.228], [4.144, 8.426, 23.331], [2.397, 4.326, 23.763], [2.355, 8.467, 19.751], [9.351, 6.0, 20.077], [0.641, 7.167, 21.747], [7.658, 7.489, 19.662], [4.167, 7.443, 19.666], [3.946, 2.068, 19.632], [5.898, 4.325, 23.757], [0.643, 1.918, 21.752], [9.339, 4.251, 16.287], [5.842, -0.4, 18.518], [5.896, 0.509, 22.233], [9.395, 1.882, 23.705], [2.392, 7.134, 23.703], [5.895, 9.573, 23.76], [2.396, 9.575, 23.761], [4.144, -0.606, 21.941], [7.644, 1.917, 21.749], [5.881, 6.051, 20.03], [9.474, -0.672, 18.137], [7.858, 2.082, 19.561], [0.637, 1.837, 19.644], [2.569, 4.829, 18.338], [2.064, 8.724, 13.303], [7.341, 3.78, 18.721], [0.644, 8.422, 23.332], [7.645, 8.422, 23.33], [9.396, 9.572, 23.761], [5.854, 4.75, 16.175], [2.567, 4.036, 16.479], [4.503, 3.731, 18.71], [0.606, 7.274, 19.568], [0.612, 8.593, 17.937], [7.646, -0.608, 21.943], [2.376, -0.67, 18.2], [5.938, 5.072, 18.13], [9.394, 7.13, 23.699], [9.217, 4.822, 18.097], [9.688, 3.146, 19.204], [7.646, 3.175, 23.33], [5.926, 1.136, 19.993], [9.394, 4.324, 23.759], [2.138, 3.158, 19.376], [0.646, 3.174, 23.336], [2.356, 0.687, 20.128], [5.894, 1.885, 23.701], [2.596, 9.601, 16.174], [0.646, -0.609, 21.942], [0.647, 4.639, 21.943], [2.394, 1.884, 23.706], [9.397, 5.758, 22.23], [4.136, 7.169, 21.747], [7.565, 8.981, 18.275], [4.144, 4.643, 21.942], [4.112, 6.191, 17.981], [0.468, 1.016, 14.336], [4.12, 4.289, 15.271], [5.855, 8.625, 20.042], [7.43, 4.123, 13.916], [8.4, 1.636, 14.181], [0.682, 0.67, 18.034], [8.995, -0.583, 16.165], [0.589, 3.735, 14.693], [4.848, 8.285, 15.778], [2.05, -0.232, 14.449], [3.734, 6.22, 14.896], [3.671, 0.665, 13.79], [5.437, 2.586, 14.648], [2.98, 6.964, 13.251], [0.679, 5.681, 18.187], [6.551, 9.911, 14.217], [4.458, 8.236, 10.215], [3.972, 0.801, 18.187], [5.846, -0.231, 16.562], [7.666, 6.259, 17.994], [7.465, 0.491, 15.705]]}, "run_times": ["melt and quench of 2 cells with the learned potential PET-MAD, 64 runs (164 atoms): 3,184 to 4,962 s each on 4 vCPUs (AMD EPYC, Intel Xeon).", "r²SCAN relaxation, 128 runs (164 atoms): 120 to 1,260 s each on 16 vCPUs (AMD EPYC, Intel Xeon).", "HSE06 single point, 4 runs (164 atoms): 461 to 1,024 s each on 16 vCPUs (AMD EPYC, Intel Xeon)."]}